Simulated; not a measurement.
{"formula": "Ca4GeN4", "space_group": "P2_1/c", "property": "point defect", "of": {"defect": "Ge on Ca's site", "site": ["Ca", "4e", 0.4222, 0.2443, 0.4557]}, "method": {"name": "HSE06 supercell at one k-point, with the atoms held where r²SCAN left them after a search in PBEsol, and corrected for its size", "program": "VASP 6.6.1, with our DFT code for the band gap and the permittivities, and pydefect 0.10.1 for the correction"}, "notes": ["Only the nearest neighbours are listed, so longer bonds may be left out.", "The remaining notes are on the crystal's structure and ground state.", "The gap in r²SCAN is typically 20 to 30% too narrow, by our tests."], "caution": "Some of these results are doubtful; see the notes after them.", "structure": {"cell": {"a": 9.232, "b": 6.027, "c": 11.107, "beta": 116.35}, "sites": [["Ca", "4e", 0.0476, 0.0766, 0.3793], ["Ca", "4e", 0.155, 0.0837, 0.1547], ["Ca", "4e", 0.3533, 0.656, 0.2303], ["Ca", "4e", 0.4222, 0.2443, 0.4557], ["Ge", "4e", 0.2304, 0.6405, 0.4473], ["N", "4e", 0.0884, 0.7466, 0.5144], ["N", "4e", 0.1643, 0.0846, 0.8135], ["N", "4e", 0.3024, 0.612, 0.8839], ["N", "4e", 0.4036, 0.5188, 0.6096]], "relaxed_in": "r²SCAN", "starting_structure": "a measured one from the Crystallography Open Database"}, "values": {"host_band_gap_eV": 2.46, "stable_charges": null, "transition_levels": [{"charges": "+2/0", "above_valence_band_eV": null, "below_conduction_band_eV": null}]}, "ground_state": {"method": "r²SCAN", "program": "our DFT code", "energy_above_hull_meV_per_atom": 0, "magnetic_order": "none"}, "notes_on_the_results": {"notes": ["Charges from +2 to 0 were calculated, in a supercell of 72 atoms whose images lie 11.0 Å apart. There, at one mean-value k-point, away from Γ, VASP relaxed 13 defect structures with PBEsol, and then, with r²SCAN, the best at each charge that the defect held. A relaxation stops, often at its first step in the second functional, once it is predicted to gain under 4 meV more in the first or 8 meV in the second, and that gain is counted. One that runs out of steps may have up to 50 meV left. The size correction (after Kumagai and Oba) uses a static permittivity of 13.9 to 17.0 by axis. Of three sites it is on the one that is lowest at a charge of +2, by 0.00 and 0.43 eV in PBEsol. Its other charges were started only there, and on another site its levels may differ. Of the four sites that Ca has, only three were calculated.", "VASP then ran HSE06 on four of the defect's structures and on the perfect cell, with the atoms held. Those are the states that were stable in r²SCAN or might become so, and the hybrid hasn't tested any other charge. The valence-band top is the perfect cell's highest level, moved by r²SCAN's step from its k-point to the true top, and the gap of 2.5 eV is HSE06's by our DFT code.", "As the Fermi level rises through the gap, the defect's charge seems to go from +2 to 0. (+2/0) isn't settled: at a charge of +1, the study in r²SCAN, with self-interaction taken out, traps its electron, and the hybrid binds it less than that study does, and by under 0.6 eV if at all, on a structure from that study. Whatever that state's energy, the charges +2 and 0 cross 1.74 eV above the valence-band top and 0.71 eV below the conduction-band bottom. The charge of 0 may not be stable at all, since the state at a charge of +1 may lie lower. No negative state was found to be stable in the gap.", "Counting from the valence-band top, the study from r²SCAN's energies, in the same gap, has (+2/+1) at 1.57 eV; (+1/0) unsettled at 1.79 eV. That study's energy at a charge of +1 isn't plain r²SCAN's, whose self-interaction tends to spread a carrier. The trapped electron's energy is taken from its orbital, as calculated in the same structure without that carrier. Not all of that study's levels are settled.", "At a charge of +2, it has 4 N at 1.92 to 1.97 Å, where Ca had 5 N at 2.38 to 2.50 Å (of which 1 N is now 3.17 Å away), and lies 0.3 Å off the site, and one N atom has moved 0.7 Å towards the defect's site. At a charge of 0, it has 3 N at 2.03 to 2.13 Å, where Ca had 5 N at 2.38 to 2.50 Å (of which 2 N are now 2.90 to 3.10 Å away), and lies 0.5 Å off the site.", "With self-interaction taken out, the study in r²SCAN traps an electron 0.89 eV from the conduction-band bottom, at a charge of +1. Methods can differ by half an eV or more on such a carrier, even on one structure.", "No run was made at a negative charge, since the search stops where PBEsol shows no level of the defect's own for more electrons, so such a state isn't ruled out.", "These further numbers aren't settled. A state at a charge of +1 isn't counted, since a carrier is bound less than in r²SCAN with its self-interaction taken out. If it is counted, then by HSE06's own states, at +2, +1 and 0, the metastable (+2/+1) lies 0.46 eV below the conduction-band bottom.", "HSE06 often makes so wide a gap too narrow, by a few tenths of an eV or, in the widest, by over 2 eV, so levels may lie further from one edge or both than is given, and one just inside the true gap may be missed."], "on_the_method": {"known_error": "This sort of defect wasn't checked systematically, but donors' levels deeper than 0.1 eV were 0.3 eV from measured ones on average, and anion vacancies' 0.5 eV."}}, "run_times": {"this_property": ["Our DFT code, r²SCAN single point (36 atoms, 16 k-points): 25 s on 4 vCPUs (Intel Xeon 6975P-C).", "Our DFT code, HSE06 single point (36 atoms, 16 k-points): 2.5 min on 32 vCPUs (Intel Xeon).", "Our DFT code, r²SCAN single point with band energies (36 atoms, 50 k-points, bands at 4 k-points): 47 s on 4 vCPUs (Intel Xeon 6975P-C).", "Our DFT code, r²SCAN DFPT Γ-point phonons, permittivity and Born charges with their ground state (36 atoms, 36 k-points, further k-points of its own for the field's response): 10 s on one H100 GPU.", "pydefect, finite-size charge corrections, 16 runs: 2 to 4 s each on 4 vCPUs (AMD EPYC), summing to 42 s.", "Its runs, timed or not, include those on the perfect crystal, and the semilocal search for the defect's structures."]}}